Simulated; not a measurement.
{"formula": "C8H5F6NO4S2", "space_group": "Fdd2", "property": "Bader charges", "method": {"name": "r²SCAN+rVV10, with Bader's analysis of the density", "program": "our DFT code", "known_error": "In our tests on over 100 crystals, our DFT code's and VASP's mean charges of an element differed by 0.01 e in the median, and by about 0.3 e at most, in perchlorates, where our DFT code's match a calculation with all the electrons."}, "notes": ["Sites are numbered by element in the order of the structure's list, and are given only where an element's atoms differ by 0.05 e or more.", "A Bader charge is not an oxidation state: in a salt it's usually smaller, and in an alloy it also counts how the atoms share the space.", "Our own script averages the atoms' charges, and gives any maximum of the density on a bond between two like atoms of a non-metal or metalloid to those atoms.", "The remaining notes are on the crystal's structure and ground state.", "In a crystal of molecules, the gap in r²SCAN+rVV10 was typically 35 to 45% narrower than by G₀W₀ in our tests."], "values": {"mean_charges_e": {"C": 0.51, "H": 0.09, "O": -1.33, "N": -1.47, "S": 3.14, "F": -0.66}, "charges_of_unlike_sites_e": {"C1": -0.02, "C2": 0.27, "C3": 1.93, "C4": -0.01, "C5": -0.02}, "mean_basin_volumes_Å3": {"C": 8.8, "H": 6.2, "O": 18.1, "N": 11.4, "S": 5.7, "F": 14.8}}, "structure": {"cell": {"a": 5.444, "b": 24.307, "c": 18.164}, "sites": [["C", "8a", 0, 0, 0], ["C", "8a", 0, 0, 0.1517], ["C", "16b", 0.0542, 0.1055, 0.2888], ["C", "16b", 0.0572, 0.2752, 0.3646], ["C", "16b", 0.0589, 0.2751, 0.2881], ["H", "8a", 0, 0, 0.9405], ["H", "16b", 0.0894, 0.2055, 0.758], ["H", "16b", 0.091, 0.2059, 0.8951], ["O", "16b", 0.0247, 0.2215, 0.5987], ["O", "16b", 0.0975, 0.3173, 0.9764], ["N", "8a", 0, 0, 0.2318], ["S", "16b", 0.0831, 0.2023, 0.5269], ["F", "16b", 0.0087, 0.3403, 0.5805], ["F", "16b", 0.0679, 0.3539, 0.8216], ["F", "16b", 0.1341, 0.1221, 0.2236]], "relaxed_in": "r²SCAN+rVV10", "starting_structure": "a measured one from the Crystallography Open Database"}, "ground_state": {"method": "r²SCAN+rVV10", "program": "our DFT code", "energy_above_hull_meV_per_atom": 326, "magnetic_order": "none"}, "notes_on_the_results": {"notes": ["The basins leave out 5% of the cell, where the density is under 0.001 electrons per bohr³.", "The remaining notes are on the crystal's structure and ground state.", "Its volume ends 6% smaller than in the measured structure from which it began. The calculation leaves out thermal and zero-point expansion."]}, "run_times": {"this_property": ["Our DFT code, r²SCAN+rVV10 single point with Bader charges (52 atoms, 81 k-points): 64 s on 16 vCPUs (Intel Xeon)."]}}